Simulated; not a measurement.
{"formula": "BaScBi", "space_group": "I4/mmm", "property": "optical response and colour of a metal", "method": {"name": "r²SCAN+rVV10", "program": "dft", "known_error": "In our tests on 21 metals, its reflectance near 633 nm missed the measured one by 4 percentage points in the median, but by 19 to 28 in copper, TiN and AuAl₂, and in an earlier test by 38 in VN."}, "notes": ["The spectrum is that of independent particles, without local fields or spin–orbit coupling. The free electrons' damping isn't calculated, but taken as 0.1 eV. The transitions between bands are smeared by 0.1 eV, and their lifetimes, which would smooth peaks and dips, are left out.", "A reflectance is a flat surface's at normal incidence, and the colour is that of its mirror reflection in daylight. They and ε are means over polarisations. The film is free-standing and has that mean ε, and the sunlight is AM1.5G. The sphere is far smaller than the wavelength, and a value for a range is a mean over photon energy. The dip is the lowest clear local minimum from 390 to 750 nm, and its place is only rough.", "These are the figures of the magnetic order that is given, and can change much with that order. The plasma energy and colour can be far off if the moments are false.", "The lowest plasmon is taken as the first energy at which ε₁ rises through zero with an ε₂ under 2, or under 5 if that zero is sharp. The strongest peak of energy loss can lie far higher. Over 8 eV ε₁ often grazes zero, so the plasmon can be many eV wide, and another zero could have counted. Its energy hasn't been tested against measurement.", "The remaining notes are on the crystal's structure and ground state.", "r²SCAN+rVV10 can give a metal moments that are too large, or that the real one lacks, and can choose the wrong order."], "structure": {"cell": {"a": 4.798, "c": 17.804}, "sites": [["Ba", "4e", 0, 0, 0.1732], ["Sc", "4c", 0, 0.5, 0], ["Bi", "4e", 0, 0, 0.3848]], "relaxed_in": "r²SCAN+rVV10", "starting_structure": "a calculated one from the Alexandria database"}, "values": {"unscreened_plasma_energy_of_free_electrons_eV": 1.66, "least_unscreened_plasma_energy_over_polarisations_eV": 0.7, "polarisation_of_plasmon_and_onset": "across c", "lowest_plasmon_eV": 10.66, "interband_onset_eV": null, "reflectance_percent": {"450 nm": 37, "550 nm": 38, "633 nm": 37, "650 nm": 35}, "permittivity_at_633_nm": {"ε1": 12, "ε2": 8.6}, "dip_in_reflectance": {"wavelength_nm": 740, "reflectance_percent": 30}, "interband_ε2": {"0.5 eV": 18, "0.75 eV": 14, "1 eV": 9.6, "1.25 eV": 8.0, "1.5 eV": 6.9, "2 eV": 9.6, "3 eV": 11, "5 eV": 8.7}, "colour_CIELAB": {"L*": 68, "a*": -1, "b*": 1, "C*": 1}, "sunlight_absorbed_by_an_opaque_piece_percent": 64, "daylight_through_a_10_nm_film_percent": 37, "width_of_hyperbolic_range_eV": 0.0, "absorption_of_a_small_sphere_in_water_um2_per_um3": {"400 to 700 nm": 12, "700 to 1350 nm": 6.1}, "mean_interband_ε2_from_800_to_2500_nm": 11}, "ground_state": {"method": "r²SCAN+rVV10", "program": "dft", "energy_above_hull_meV_per_atom": 53, "magnetic_order": "ferromagnetic"}, "notes_on_the_results": {"notes": ["The free electrons' plasma energy is 1.66 eV (2.0 across c and 0.7 along c). The plasmon is given for light polarised across c, where the crystal conducts best. That polarisation's ε₁ first rises through zero at 0.53 eV, but with an ε₂ of 18 that is too damped to count as a plasmon. The lowest zero that is sharp, or has little loss, is the plasmon at 10.66 eV.", "Up to 8 eV, the mean ε₂ of the transitions between bands has a local peak of 11 at 2.4 eV. For light polarised across c, the ε₂ of the transitions between bands is already over 1 at 0.3 eV, the lowest energy that is looked at, so no onset is given. A clear window, in which it stays under 1 just above the plasmon, is looked for only where the plasmon lies under 5 eV.", "Between 0.5 and 5 eV, a small sphere of it in water absorbs with its most prominent peak at 1.24 eV, where its cross-section for each volume is 7.1 μm² per μm³ and ε is 5.3 + 7.7i for the polarisation that absorbs most. By 5 eV that cross-section has risen further, to 57. The sphere's plasmon needs ε₁ near −3.5 and a small ε₂.", "From 4.33 eV to 4.82 eV, ε₁ is negative for one polarisation and positive for another, and that is the widest of several such stretches. But to count as hyperbolic it has to be larger in size than ε₂ in both, and no such range is 0.05 eV wide. Within that stretch it comes nearest at 4.72 eV, where ε is 0.50 + 8.3i across c and −1.1 + 8.8i along c."]}, "run_times": {"this_property": ["r²SCAN+rVV10 single point with independent-particle optics (6 atoms, 512 k-points, 113 bands, k·p interpolation between the k-points, spin-polarised): 39 s on 16 vCPUs (AMD EPYC)."]}}